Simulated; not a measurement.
{"material": "amorphous Sb₁₉Se₈₁", "family": "infrared chalcogenide glasses", "design": {"base": "Se", "second": "Sb", "second_percent": 19, "third": null, "third_percent": 0, "fourth": null, "fourth_percent": 0}, "nominal_atomic_percent": {"Sb": 19.0, "Se": 81.0}, "method": "One cell of this glass. A learned potential (a NEP) made a melt of about 100 atoms at 1400 K. The DFT code then cooled it on r²SCAN+rVV10's own forces, from 1200 to 300 K at 14 K/ps under 0.3 GPa, at Γ, with large-core PAW datasets, a cutoff of 300 eV, a smearing of 0.15 eV, steps of 10 fs and a loose convergence of the electrons. It then relaxed the atoms and the volume at 0 K, with its usual datasets. One cell's values scatter about the glass's. The load was chosen to bring six trial glasses near their measured densities when a learned potential cooled them. So fast a quench leaves more disorder than a real glass has, and the composition may really crystallise or unmix. The DFT code calculated the cells in r²SCAN+rVV10 at Γ, without spin. A cell counts as relaxed if no force is over 0.15 eV/Å. A learned potential proposes how the ions follow a strain or a field, and directions in which it slides are pinned. That can leave one cell's modulus a fifth too high. The moduli are Voigt's averages, an upper bound. Neighbours are counted within 0.4 Å of the sum of their covalent radii but not across four-membered rings, and their means are over the atoms. The mean bond length averages each kind of bond's median. The formation energy is from the elements' crystals, in the same build and at the same cutoff but on their own k-meshes, with no correction. The electrons' responses are plain r²SCAN's. ε∞ and the Born charges are by perturbation theory, on a shifted 2×2×2 mesh. The spectrum is the DFT code's, of independent electrons on a 2×2×2 mesh, with the empty bands raised by HSE06's shift. Tauc's line is fitted where α is 100,000 to 400,000 per cm. The index is at 1550 nm, from that spectrum alone. The index leaves out the defects' absorption, below the Tauc gap or under 0.25 eV in r²SCAN. From that cut up to the foot of the range of Tauc's fit, or to 0.2 eV above the cut if that is higher, ε₂ is capped by a curve of Tauc's form, (1 − cut/E)², which is scaled to meet the spectrum there, so that ε₂ falls to zero with no step. That shape is a choice. The cut, and the share of ε₂ that the cap keeps, are the whole glass's. A nearly gapless cell's index can be a fifth from the others'. In plain r²SCAN this cell's gap is 1.18 eV at Γ, but 1.00 eV on the spectrum's mesh, so a gap at Γ overstates its band gap.", "check_against_measurements": "None of these values has been checked against measurements.", "atoms_in_the_cell": {"Sb": 20, "Se": 84}, "density_g_per_cm3": 4.598, "youngs_modulus_gpa": null, "mean_coordination": 2.192, "mean_bond_length_angstrom": 2.493, "formation_energy_ev_per_atom": -0.03, "static_dielectric_constant": 11.366, "refractive_index": 2.795, "tauc_gap_ev": 1.441, "bulk_modulus_gpa": null, "shear_modulus_gpa": null, "electronic_dielectric_constant": 8.02, "hse06_gap_between_levels_at_gamma_ev": 1.653, "failures": [], "structure_relaxed_by_dft": {"cubic_cell_side_angstrom": 14.851, "positions_angstrom": {"Sb": [[8.809, 7.892, 5.87], [4.03, 14.152, 6.858], [3.526, 3.756, 9.426], [4.497, 8.026, 0.879], [13.904, 0.897, 10.245], [8.092, 3.884, 7.398], [10.926, 12.953, 0.607], [7.872, 10.935, 1.209], [14.575, 11.576, 1.133], [13.832, 14.271, 3.101], [10.695, 9.924, 3.301], [1.489, 11.163, 4.301], [8.625, 6.695, 11.798], [7.87, 0.196, 7.901], [14.08, 4.471, 5.216], [13.639, 6.94, 2.145], [5.613, 14.337, 11.9], [7.354, 4.838, 14.484], [9.604, 4.216, 3.411], [12.457, 1.338, 14.719]], "Se": [[7.721, 2.79, 2.25], [5.99, 9.881, 12.989], [14.809, 7.031, 5.285], [6.956, 4.747, 11.907], [11.743, 6.194, 7.745], [10.833, 9.383, 14.731], [4.017, 1.402, 2.277], [12.807, 6.226, 14.59], [5.97, 13.343, 8.386], [3.636, 7.837, 6.394], [4.794, 13.154, 4.599], [14.702, 4.698, 8.805], [14.81, 9.305, 14.711], [8.067, 10.127, 9.587], [0.078, 1.612, 12.562], [8.58, 12.779, 14.352], [8.381, 2.497, 0.008], [3.433, 0.181, 0.347], [10.066, 12.025, 6.48], [10.728, 3.806, 10.177], [10.548, 7.881, 8.84], [1.335, 3.422, 4.068], [9.195, 12.054, 3.266], [1.195, 0.343, 6.187], [10.161, 2.033, 4.748], [7.017, 9.879, 5.868], [4.097, 3.009, 11.853], [10.929, 12.252, 10.076], [10.734, 9.889, 12.409], [14.158, 3.876, 12.582], [1.126, 13.056, 13.33], [1.748, 5.584, 9.965], [3.006, 11.818, 7.494], [12.209, 13.962, 13.412], [0.335, 2.413, 8.543], [5.614, 14.408, 14.514], [10.802, 5.255, 12.032], [5.059, 5.863, 2.189], [0.792, 11.9, 6.698], [1.274, 4.938, 13.163], [2.459, 2.47, 5.828], [6.804, 8.22, 14.484], [2.258, 7.148, 4.646], [1.928, 9.352, 11.342], [5.631, 0.167, 3.404], [10.765, 1.649, 11.037], [4.837, 4.561, 0.231], [5.052, 9.67, 2.847], [10.449, 2.828, 6.92], [1.46, 13.492, 3.074], [6.541, 1.953, 6.534], [0.102, 12.338, 11.323], [7.751, 5.115, 5.058], [10.653, 7.039, 0.132], [14.648, 1.028, 1.271], [4.166, 12.223, 11.377], [10.809, 0.41, 1.738], [3.443, 7.571, 11.913], [4.932, 5.88, 6.808], [13.948, 10.542, 3.525], [10.975, 9.837, 5.944], [8.535, 1.103, 11.694], [11.488, 6.618, 5.44], [14.174, 8.021, 8.879], [8.848, 8.088, 3.287], [13.026, 9.706, 11.931], [1.39, 4.404, 0.658], [3.444, 0.783, 11.418], [11.599, 12.995, 7.876], [5.449, 8.516, 11.148], [1.332, 6.506, 1.621], [0.799, 13.892, 9.708], [5.314, 5.661, 9.124], [8.453, 6.819, 9.198], [1.422, 9.307, 9.132], [1.87, 10.149, 1.048], [13.896, 0.747, 5.418], [5.372, 11.596, 1.469], [13.156, 4.47, 2.785], [7.329, 1.869, 9.836], [13.639, 7.594, 11.072], [3.117, 11.753, 13.439], [8.629, 12.462, 10.164], [6.31, 9.828, 8.099]]}}, "notes_on_the_results": {"why_null": "Values of youngs_modulus_gpa, bulk_modulus_gpa and shear_modulus_gpa that aren't known to be sound are left out."}, "run_times": ["melt and quench on a learned NEP in LAMMPS, and an anneal on PET-MAD-S 1.6, of which only 4 hot melts are used here, 6 runs (97 to 104 atoms): 912 to 1,562 s each on 4 vCPUs (AMD EPYC, Intel Xeon).", "r²SCAN+rVV10 dynamics in the DFT code, for one of a quench's four stages, 16 runs (97 to 104 atoms): 178 to 252 s each on one H100.", "r²SCAN+rVV10 relaxation, 4 runs (97 to 104 atoms): 94 to 275 s each on 8 vCPUs (AMD EPYC).", "r²SCAN optical spectrum and HSE06 levels in the DFT code, 4 runs (97 to 104 atoms): 321 to 391 s each on 16 vCPUs (Intel Xeon).", "r²SCAN+rVV10 elastic constants in the DFT code, with the ions' moves proposed by the learned potential PET-MAD-S 1.6, 4 runs (97 to 104 atoms): 295 to 594 s each on 16 vCPUs (AMD EPYC, Intel Xeon).", "r²SCAN response to a field in the DFT code, 4 runs (97 to 104 atoms): 20 to 25 s each on one H100.", "r²SCAN+rVV10 force constants in the DFT code, along moves proposed by the learned potential PET-MAD-S 1.6, 4 runs (97 to 104 atoms): 139 to 256 s each on 16 vCPUs (AMD EPYC, Intel Xeon)."]}